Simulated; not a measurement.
{"subject": "Diffusion of one P adatom on bare GaAs(110)", "series": ["Adatoms on bare GaAs(110), in which the adatom changes", "P adatoms on bare faces of compounds and semiconductors, in which the substrate changes"], "substrate": "The cell has Ga₃₀As₃₀ and one adatom, in 11.98 × 11.30 Å at 90°, and is 24.0 Å high. The slab was cut from the bulk crystal, with 5 atomic layers and a bare, relaxed back. The lowest 2 are held. Its lattice constants are r²SCAN+rVV10's. The clean slab was relaxed in each semilocal method, also from one random shake, which found nothing lower by over 0.02 eV.", "method": {"r²SCAN+rVV10": "Plane-wave PAW in the DFT code, with a cutoff of 450 eV (the middle of a smooth one), 2 × 2 k-points shifted off Γ, Gaussian smearing of 0.01 eV extrapolated to zero, and a dipole correction. Spin is collinear, with a free moment. Each site and saddle is converged to 0.03 eV/Å on DFT's own forces, and each saddle's DFT curvature along its path is negative or nearly zero, unless a doubt says otherwise. Forces had an SCF tolerance of 1e-6 eV an atom, which is looser than the default. Each energy had the default, and the program's search for lower electronic states.", "rev-vdW-DF2": "Converged in the same way in the same cell, with a cutoff of 420 eV. Its points began at r²SCAN+rVV10's, and it had no search of its own for other sites or paths.", "PBEsol": "Converged in the same way in the same cell, with a cutoff of 420 eV. Its points began at r²SCAN+rVV10's, and it had no search of its own for other sites or paths.", "HSE06+D3(BJ)": "Single points on r²SCAN+rVV10's structures, at 420 eV, with the search for lower electronic states. D3 has its published weights, under which its coefficients can jump along a path, so the barriers are HSE06's without it. Only each route's highest saddle was repeated.", "search": "The learned potential PET-MAD-S v1.6.0, corrected to this case's 49 r²SCAN+rVV10 points, proposed the structures. From 16 unlike places it found 5 sites and traced 9 paths between sites. Exchange with the surface's atoms isn't covered. Every energy here is DFT's, but which sites a saddle joins, and the stability of each point in other directions, rest on that corrected potential. Further rounds let routes stop at minima beneath the surface that lie above the lowest site, but DFT converged no lower route, so the sites and routes are the earlier rounds'.", "left_out": "The energies have no zero-point or thermal part, and no spin–orbit coupling. The cell is neutral, and the surface has no defects but those named."}, "known_errors": ["Against 87 measured barriers on flat faces, mostly of metals, r²SCAN+rVV10's median error is 26% (0.08 eV), more often too high than too low, which misses our mark of 20%. Between cases that share an adatom or a substrate and differ by over 0.1 eV, it has the right order in 169 of 186 pairs, with a mean error of 47% of the mean difference. The measurements have errors too, and those of different laboratories sometimes differ severalfold. Only 9 of them aren't on metals (Ge(001), Si(001), TiO2(110), graphene), and there the median error is 31% (0.09 eV), or 26% in PBEsol.", "Against 26 measured adsorption energies of metal atoms, nearly all on metals, r²SCAN+rVV10's median error is 26% (0.53 eV; always guessing the measured median gives 15%), and it binds too strongly in 21. That misses our mark of 10%.", "A harder search from other starts, begun on another potential, was made for 19 random cases of this sort (4 slower ones, on the less symmetric faces above all, had not ended, and may do worse). It changed 1 of 18 barriers by over 0.03 eV (+0.12 eV), and 3 more had a value in only one of the searches. Rearranged structures are only met by chance, and it met one over 0.1 eV below the usual search's lowest in 4 of those cases. In one its lowest site was 0.1 eV (3%) lower.", "Thicker or wider slabs of this sort weren't tried with an adatom."], "meanings": "An adsorption energy is from the clean slab and the free atom, and is negative where the atom binds. A barrier for hopping is the highest saddle on the lowest route that was found from the adatom's lowest site to a copy of it, less that site's energy. A structure counts as rearranged, and not as a site, if an atom of the slab has left its place, or if the adatom lies over 2 Å below where it would touch the slab from above (by covalent radii).", "doubts": ["Some of these results are doubtful; see the notes after them."], "energies_eV": {"barrier for hopping, in the easiest direction": {"r²SCAN+rVV10": 0.743, "rev-vdW-DF2": 0.489, "PBEsol": 0.474, "HSE06": 0.769}, "barrier for hopping, in any other direction": {"r²SCAN+rVV10": 1.301, "rev-vdW-DF2": 1.23, "PBEsol": 1.15, "HSE06": 1.3}, "adsorption energy": {"r²SCAN+rVV10": -2.272, "rev-vdW-DF2": -2.395, "PBEsol": -2.611, "HSE06+D3(BJ)": -2.356}, "adsorption energy in the rearranged structure": {"r²SCAN+rVV10": -2.421}}, "agreement_between_methods": ["The barrier for hopping spans 0.295 eV among these 4 methods, or 48% of their mean size.", "The adsorption energy spans 0.339 eV among these 4 methods, or 14% of their mean size.", "They agree on the sign of each energy that more than one of them gives."], "rates_per_second": {"about": "At 25, 100, 250 and 400 °C, for crossing one copy of that saddle from the site that its barrier counts from, by transition-state theory with no tunnelling or recrossing. Every method takes r²SCAN+rVV10's prefactors, which treat the adatom alone, on a held slab, as a quantum harmonic oscillator. The prefactors haven't been checked against measurements, and an error of 0.1 eV in a barrier changes a rate 49-fold at 25 °C and 5.6-fold at 400 °C.", "hopping, in the easiest direction": {"prefactor": "4.8e12, 4.7e12, 4.6e12, 4.5e12 (from vibrations of 2.5, 8.1 and 9.4 THz at the site, and 6.3 and 6.8 THz across the saddle)", "r²SCAN+rVV10": "1.3e0, 4.3e2, 3.2e5, 1.2e7", "rev-vdW-DF2": "2.6e4, 1.2e6, 8.9e7, 9.9e8", "PBEsol": "4.7e4, 1.9e6, 1.2e8, 1.3e9", "HSE06": "4.9e-1, 1.9e2, 1.8e5, 7.9e6", "fastest_over_slowest": "9.7e4, 9.6e3, 6.9e2, 1.6e2"}, "hopping, in any other direction": {"prefactor": "9.4e12, 9.1e12, 8.9e12, 8.8e12 (from vibrations of 2.5, 8.1 and 9.4 THz at the site, and 2.4 and 9.1 THz across the saddle)", "r²SCAN+rVV10": "9.6e-10, 2.5e-5, 2.6e0, 1.6e3", "rev-vdW-DF2": "1.5e-8, 2.2e-4, 1.3e1, 5.5e3", "PBEsol": "3.4e-7, 2.7e-3, 7.4e1, 2.2e4", "HSE06": "1.0e-9, 2.5e-5, 2.7e0, 1.6e3", "fastest_over_slowest": "3.6e2, 1.1e2, 28, 14"}}, "routes_in_r²SCAN+rVV10": {"barrier for hopping, in the easiest direction": "The route runs along the [1-10] chains. On the corrected potential the route has 5 moves, of 1.5, 0.4, 3.5, 0.4 and 1.5 Å, and advances by (-4.0, 0.0) Å.", "barrier for hopping, in any other direction": "The route runs across the [1-10] chains. On the corrected potential the route has 3 moves, of 4.0, 0.4 and 1.5 Å, and advances by (0.0, 5.6) Å."}, "sites_and_saddles_in_r²SCAN+rVV10": {"lowest site": {"nearest_neighbours_A": "1 Ga at 2.27, 1 As at 2.31", "height_over_the_clean_slab's_outermost_atom_A": 0.99, "most_displaced_atom_of_the_slab": "Ga, by 0.46 Å", "adatom's_Bader_charge_e": -0.36, "adatom's_Hirshfeld_moment_muB": 0.62, "cell's_moment_muB": 1.0, "highest_filled_and_lowest_empty_level_at_the_sampled_k_points_from_the_vacuum_eV": {"r²SCAN+rVV10": [-5.52, -4.41], "HSE06+D3(BJ)": [-5.72, -4.18]}, "atoms_around_the_adatom_A": "P 0.00 0.00 0.00; Ga -1.79 0.24 -1.38; As 0.70 2.01 -0.91; Ga 2.55 0.61 -1.61; As -1.67 -1.25 -3.28; As 0.34 -3.88 -0.98; As -3.57 1.80 -0.98; Ga 0.33 -2.66 -3.12; As 2.33 -1.22 -3.19"}, "saddle of the hop in the easiest direction": {"energy_over_the_lowest_site_eV": 0.743, "nearest_neighbours_A": "1 Ga at 2.50, 1 As at 2.54, 1 As at 2.55", "height_over_the_clean_slab's_outermost_atom_A": 0.97, "most_displaced_atom_of_the_slab": "Ga, by 0.81 Å", "adatom's_Bader_charge_e": -0.26, "adatom's_Hirshfeld_moment_muB": 0.33, "cell's_moment_muB": 1.0, "highest_filled_and_lowest_empty_level_at_the_sampled_k_points_from_the_vacuum_eV": {"r²SCAN+rVV10": [-4.95, -4.42], "HSE06+D3(BJ)": [-4.98, -4.24]}, "adatom's_rough_share_of_the_motion_along_the_path": 0.62, "atoms_around_the_adatom_A": "P 0.00 0.00 0.00; Ga 0.00 2.17 -1.24; As -1.82 -1.40 -1.08; As 1.83 -1.40 -1.08; Ga 0.01 -2.83 -1.70; As 0.00 1.10 -3.40; Ga -1.95 -0.32 -3.31; Ga 1.95 -0.32 -3.31"}, "saddle of the hop in another direction": {"energy_over_the_lowest_site_eV": 1.301, "nearest_neighbours_A": "1 As at 2.24", "height_over_the_clean_slab's_outermost_atom_A": 1.39, "most_displaced_atom_of_the_slab": "As, by 0.36 Å", "adatom's_Bader_charge_e": -0.29, "adatom's_Hirshfeld_moment_muB": 0.66, "cell's_moment_muB": 1.0, "highest_filled_and_lowest_empty_level_at_the_sampled_k_points_from_the_vacuum_eV": {"r²SCAN+rVV10": [-4.87, -4.19], "HSE06+D3(BJ)": [-5.02, -4.02]}, "adatom's_rough_share_of_the_motion_along_the_path": 0.66, "atoms_around_the_adatom_A": "P 0.00 0.00 0.00; As -1.21 -0.75 -1.73; Ga 0.92 -1.84 -1.96; As 2.84 -0.56 -1.35; Ga -1.26 0.68 -3.71; As 0.78 1.99 -3.63"}, "rearranged structure": {"energy_over_the_lowest_site_eV": -0.149, "nearest_neighbours_A": "1 As at 2.31, 1 Ga at 2.32, 1 Ga at 2.38", "height_over_the_clean_slab's_outermost_atom_A": -0.08, "most_displaced_atom_of_the_slab": "As, by 2.03 Å, with its neighbours 1 P at 2.31, 1 Ga at 2.38 Å", "adatom's_Bader_charge_e": -0.66, "adatom's_Hirshfeld_moment_muB": 0.15, "cell's_moment_muB": 1.0, "highest_filled_and_lowest_empty_level_at_the_sampled_k_points_from_the_vacuum_eV": {"r²SCAN+rVV10": [-5.4, -4.39]}, "atoms_around_the_adatom_A": "P 0.00 0.00 0.00; As -0.60 -1.94 1.10; Ga 1.80 -1.36 -0.55; Ga -0.45 0.96 -2.13; Ga -2.50 -1.71 -0.32; As 1.58 2.38 -2.14; As 3.77 -0.19 0.14; As -2.40 2.43 -2.16; As 1.62 -3.19 -2.13"}}, "clean_surface": {"band_edges_on_a_Γ_centred_2x2_mesh_from_the_vacuum_eV": {"r²SCAN+rVV10": [-5.17, -4.16], "HSE06+D3(BJ)": [-5.33, -4.0]}, "the_same_at_the_k_points_of_the_adatom's_runs,_which_can_miss_the_edges": {"r²SCAN+rVV10": [-5.54, -3.85], "HSE06+D3(BJ)": [-5.7, -3.67]}}, "free_atom": {"moment_muB": {"r²SCAN+rVV10": 3.0, "rev-vdW-DF2": 3.0, "PBEsol": 3.0, "HSE06+D3(BJ)": 3.0}}, "notes_on_the_results": {"doubts": ["The search met a structure in which the atom has gone beneath the surface, or displaced or reacted with its atoms, and which is 0.15 eV lower in r²SCAN+rVV10. So any barriers are those of a metastable adatom, and the barrier to that structure, which wasn't calculated, may be lower."]}, "run_times": ["r²SCAN+rVV10 relaxation of a clean slab (60 atoms): 88 s on 16 vCPUs (AMD EPYC).", "search for sites and paths on the learned potential PET-MAD-S v1.6.0 (61 atoms): 413 s on 8 vCPUs (Intel Xeon).", "r²SCAN+rVV10 single points that steer the search in the DFT code, 14 runs (61 atoms): 17 to 27 s each on one H100.", "search for sites and paths on the learned potential PET-MAD-S v1.6.0, corrected to the DFT points so far, 5 runs (61 atoms): 216 to 1,491 s each on 8 vCPUs (AMD EPYC, Intel Xeon).", "r²SCAN+rVV10 points that settle a minimum, and its search for lower states, in the DFT code, 2 runs (61 atoms): 50 to 55 s each on one H100.", "r²SCAN+rVV10 points that settle a saddle, and its search for lower states, in the DFT code, 2 runs (61 atoms): 46 to 105 s each on one H100.", "r²SCAN+rVV10 single point of a clean slab, with the search for lower states, in the DFT code (60 atoms): 107 s on 16 vCPUs (AMD EPYC).", "r²SCAN+rVV10 states of a free atom in the DFT code (1 atoms): 36 s on 8 vCPUs (AMD EPYC).", "r²SCAN+rVV10 single point of a clean slab, for its band edges, in the DFT code (60 atoms): 7 s on one H200.", "r²SCAN+rVV10 single points for the adatom's vibrations in the DFT code, 3 runs (61 atoms): 23 to 37 s each on one H100.", "rev-vdW-DF2 relaxation of a clean slab, 2 runs (60 atoms): 38 to 86 s each on 16 vCPUs (AMD EPYC, Intel Xeon).", "rev-vdW-DF2 single point of a clean slab, with the search for lower states, in the DFT code (60 atoms): 60 s on 16 vCPUs (AMD EPYC).", "rev-vdW-DF2 states of a free atom in the DFT code (1 atoms): 26 s on 8 vCPUs (AMD EPYC).", "rev-vdW-DF2 points that settle a minimum, and its search for lower states, in the DFT code (61 atoms): 63 s on one H100.", "rev-vdW-DF2 points that settle a saddle, and its search for lower states, in the DFT code, 2 runs (61 atoms): 44 to 45 s each on one H100.", "PBEsol relaxation of a clean slab, 2 runs (60 atoms): 19 to 67 s each on 16 vCPUs (AMD EPYC, Intel Xeon).", "PBEsol single point of a clean slab, with the search for lower states, in the DFT code (60 atoms): 86 s on 16 vCPUs (Intel Xeon).", "PBEsol states of a free atom in the DFT code (1 atoms): 12 s on 8 vCPUs (AMD EPYC).", "PBEsol points that settle a minimum, and its search for lower states, in the DFT code (61 atoms): 49 s on one H100.", "PBEsol points that settle a saddle, and its search for lower states, in the DFT code, 2 runs (61 atoms): 43 to 71 s each on one H100.", "HSE06+D3(BJ) single point of a clean slab, with the search for lower states, in the DFT code (60 atoms): 33 s on one H200.", "HSE06+D3(BJ) states of a free atom in the DFT code (1 atoms): 20 s on 8 vCPUs (AMD EPYC).", "HSE06+D3(BJ) single point of a clean slab, for its band edges, in the DFT code (60 atoms): 12 s on one H200.", "HSE06+D3(BJ) single points, with the search for lower states, in the DFT code (61 atoms): 91 s on one H100."]}